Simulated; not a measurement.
{"formula": "Sr2HgAsP", "space_group": "Cmc2_1", "property": "refractive index and optical absorption", "method": {"name": "r²SCAN+rVV10 by independent particles, moved to HSE06's gap, without excitons, local fields, phonons or spin–orbit coupling", "program": "dft", "known_error": "In our tests on 54 crystals with direct gaps over 1.2 eV, it missed the refractive index measured below the gap by 3% on average, while Abbe numbers were about a quarter too high, and absorption near the edge was often only half the measured."}, "notes": ["If p, d or f levels of Hg form a band edge, spin–orbit coupling mixes them, which can brighten a weak or forbidden transition, though not one that parity forbids, and can shrink the spread between polarisations.", "The remaining notes are on the crystal's structure and ground state.", "Without spin–orbit coupling, a narrow gap in r²SCAN+rVV10 of a compound of Sb, Te, Hg or Tl can be too wide as well as too narrow."], "caution": "Some of these results are doubtful; see the notes after them.", "structure": {"cell": {"a": 4.379, "b": 16.557, "c": 7.584}, "sites": [["Sr", "4a", 0, 0.0347, 0], ["Sr", "4a", 0, 0.207, 0.3564], ["Hg", "4a", 0, 0.4016, 0.161], ["As", "4a", 0, 0.4331, 0.7929], ["P", "4a", 0, 0.1745, 0.7515]], "relaxed_in": "r²SCAN+rVV10", "starting_structure": "a calculated one from the Open Quantum Materials Database"}, "values": {"refractive_index_at_long_wavelengths": 3.18, "electronic_permittivity": 10.1, "refractive_index_at_589_nm": 3.63, "refractive_index_at_589_nm_by_polarisation": {"along a": 3.71, "along b": 3.57, "along c": 3.63}, "birefringence_at_long_wavelengths": 0.141, "birefringence_at_589_nm": 0.14, "abbe_number": null, "onset_of_direct_absorption_at_1_per_μm_eV": 1.07, "onset_above_band_gap_eV": 0.23, "onset_of_direct_absorption_at_10_per_μm_eV": 1.92, "direct_absorption_at_589_nm_per_μm": 12, "efficiency_of_an_ideal_solar_cell_0.5_μm_thick_by_direct_absorption_percent": 23.6}, "ground_state": {"method": "r²SCAN+rVV10", "program": "dft", "energy_above_hull_meV_per_atom": 0, "magnetic_order": "none"}, "notes_on_the_results": {"notes": ["Every transition is moved up by 0.32 eV, which makes the least direct gap 0.84 eV, as in HSE06. That is also its band gap.", "The transition across r²SCAN+rVV10's least direct gap, at Γ, is weak: its Kane energy 2|p|²/m is 0.77 eV, as a mean over polarisations (2.3 along a, 0.00 along b and 0.00 along c). The first transition at that point whose mean Kane energy is 1 eV or more lies 0.22 eV higher.", "Some polarisation reaches 1 per μm at 0.92 eV, and at 1.13 eV all of them do, a spread of 0.22 eV. By axis, it is first reached at 0.92 eV along a, 1.06 eV along b and 1.13 eV along c.", "Up to 8 eV, the mean ε₂, smoothed by 0.1 eV, has a peak of 14 at 3.1 eV.", "Light of 589 nm lies above the direct gap, so the index there is the real part of a complex one, which we haven't tested and which can change fast with the wavelength. The mean index rises by 0.3620 from 656 to 486 nm, for an Abbe number of 7.3, which doesn't count, since the crystal absorbs at or near those wavelengths.", "Sunlight (AM1.5G) offers 52.4 mA/cm² above the band gap of 0.84 eV, of which a film 500 nm thick on a mirror, with no reflection at its front, absorbs 46.2. With only the radiative loss of a perfect absorber with that gap, a film's efficiency would be 23.6%.", "The onsets share the error of HSE06's gap. In our tests on 27 semiconductors to which it gave under 1 eV, HSE06 missed the measured gap by 0.2 eV on average."]}, "run_times": {"this_property": ["HSE06 single point (10 atoms, 48 k-points): 17 s on 16 vCPUs (AMD EPYC).", "r²SCAN+rVV10 single point with independent-particle optics (10 atoms, 144 k-points, 130 bands, k·p interpolation between the k-points): 2.5 min on 4 vCPUs (Intel Xeon).", "r²SCAN+rVV10 single point with independent-particle optics (10 atoms, 144 k-points, 1 k-point for the optics, 36 empty bands): 85 s on 4 vCPUs (Intel Xeon).", "Together these used 20 vCPU-minutes."]}}